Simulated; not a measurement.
{"formula": "Si3N4", "space_group": "P6_3/m", "property": "point defect", "of": {"defect": "Si on N's site", "site": ["N", "2c", "1/3", "2/3", 0.25]}, "method": {"name": "DD-RSH-CAM supercell at one k-point, with the atoms relaxed from where r²SCAN left them after a search in PBEsol, and corrected for its size, with r²SCAN's changes of energy in a larger supercell of 168 atoms", "program": "VASP 6.6.1, with our DFT code for the band gap and the permittivities, and pydefect 0.10.1 for the correction", "known_error": "This sort of defect wasn't checked systematically, but donors' levels deeper than 0.1 eV were 0.4 eV from measured ones on average, and anion vacancies' 0.2 eV; those tests had no larger supercell and no relaxation in the hybrid."}, "notes": ["Only the nearest neighbours are listed, so longer bonds may be left out. An element's sites are numbered in the order in which the structure lists them.", "The remaining notes are on the crystal's structure and ground state.", "The gap in r²SCAN is typically 20 to 30% too narrow, by our tests."], "caution": "Some of these results are doubtful; see the notes after them.", "structure": {"cell": {"a": 7.606, "c": 2.906}, "sites": [["Si", "6h", 0.1755, 0.4061, 0.25], ["N", "2c", "1/3", "2/3", 0.25], ["N", "6h", 0.3303, 0.2991, 0.25]], "relaxed_in": "r²SCAN", "starting_structure": "a measured one from the Crystallography Open Database"}, "values": {"host_band_gap_eV": 6.92, "stable_charges": [3, 2, 1, 0, -1], "further_charges_may_be_stable": true, "transition_levels": [{"charges": "+3/+2", "above_valence_band_eV": 0.84, "below_conduction_band_eV": 6.08}, {"charges": "+2/+1", "above_valence_band_eV": 0.87, "below_conduction_band_eV": 6.05}, {"charges": "+1/0", "above_valence_band_eV": 4.38, "below_conduction_band_eV": 2.54}, {"charges": "0/-1", "above_valence_band_eV": 4.92, "below_conduction_band_eV": 2.0}], "capture_of_a_carrier": {"charge_before": -1, "captures": "hole", "zero_phonon_line_eV": 4.92, "relaxation_energy_eV": 0.77, "mean_phonon_energy_meV": 90, "huang_rhys_factor": 8.6, "classical_barrier_to_nonradiative_capture_eV": 5.55, "emission_peak_if_radiative_eV": 4.15, "emission_width_at_300_K_eV": 0.64}}, "ground_state": {"method": "r²SCAN", "program": "our DFT code", "energy_above_hull_meV_per_atom": 0, "magnetic_order": "none"}, "notes_on_the_results": {"notes": ["Charges from +3 to −1 were calculated, in a supercell of 84 atoms whose images lie 9.6 Å apart. There, at one mean-value k-point, away from Γ, VASP relaxed 49 defect structures with PBEsol, and then, with r²SCAN, the best at each charge that the defect held. A relaxation stops, often at its first step in the second functional, once it is predicted to gain under 4 meV more in the first or 8 meV in the second, and that gain is counted. One that runs out of steps may have up to 50 meV left. The size correction (after Kumagai and Oba) uses a static permittivity of 7.7. Each of two sites of N had its own search through the charges. The numbers here are for the site N1, on which the defect costs least in r²SCAN, to within 0.05 eV, at a charge of +1.", "VASP then relaxed the perfect cell and five of the defect's structures in DD-RSH-CAM, on the same lattice. The perfect cell's atoms moved by up to 0.01 Å, which gained 0.00 eV, and the defect's structures were given the same moves beforehand. The valence-band top is the perfect cell's highest level, moved by r²SCAN's step from its k-point to the true top. The gap of 6.92 eV is DD-RSH-CAM's by our DFT code on r²SCAN's structure, plus the 0.01 eV by which relaxing widened it at the cell's k-point. DD-RSH-CAM's share of exact exchange falls from 100% at short range to 25% at long range, which is the inverse of the crystal's electronic permittivity, and is half way between at 0.3 Å.", "With r²SCAN, VASP also relaxed the states that are stable or nearly so in a larger supercell, of 168 atoms whose images lie 13.2 Å apart, and corrected them likewise. That changed their energies by +0.15 eV at +3, +0.15 eV at +2, +0.17 eV at +1, +0.06 eV at 0 and +0.05 eV at −1. DD-RSH-CAM wasn't run in that cell, and its energies at those charges are given the same changes. A still larger cell might move a level by up to as much again, either way.", "As the Fermi level rises through the gap, the defect's charge seems to go from +3 to +2, then +1, then 0, then −1. (+3/+2) lies 0.84 eV above the valence-band top and 6.08 eV below the conduction-band bottom. (+2/+1) lies 0.87 eV above the valence-band top and 6.05 eV below the conduction-band bottom. (+1/0) lies 4.38 eV above the valence-band top and 2.54 eV below the conduction-band bottom. (0/−1) lies 4.92 eV above the valence-band top and 2.00 eV below the conduction-band bottom.", "Counting from the valence-band top, the study from r²SCAN's energies, in HSE06's gap of 5.8 eV, has (+3/+2) at 0.20 eV; (+2/+1) at 0.42 eV; (+1/0) at 3.63 eV; (0/−1) at 4.28 eV. That puts (+3/+2) 5.57 eV, (+2/+1) 5.35 eV, (+1/0) 2.14 eV and (0/−1) 1.49 eV below HSE06's conduction-band bottom.", "At a charge of −1, it has 3 Si at 2.08 Å, where N had 3 Si at 1.73 Å. At a charge of 0, with one unpaired electron and 51% of the atoms' spin on one Si, it has 3 Si at 2.12 Å, where N had 3 Si at 1.73 Å. At a charge of +1, it has 1 N at 1.93 Å and 3 Si at 2.18 Å, where N had 3 Si at 1.73 Å, and lies 0.5 Å off the site. At a charge of +2, with one unpaired electron and 57% of the atoms' spin on one Si and two N, it has 1 N at 1.87 Å and 2 Si at 2.21 Å, where N had 3 Si at 1.73 Å, and lies 0.6 Å off the site. At a charge of +3, it has 2 N at 1.86 to 2.05 Å and 1 Si at 2.23 Å, where N had 3 Si at 1.73 Å, and lies 0.8 Å off the site, and one Si atom has moved 1.2 Å away from the defect's site.", "The defect's own relaxation in DD-RSH-CAM gained 0.02 eV at +3, 0.03 eV at +2, 0.01 eV at +1, 0.02 eV at 0 and 0.02 eV at −1.", "At a charge of −1 the defect can capture a hole from the valence-band top, which frees 4.92 eV. The atoms then move, by 1.0 amu^½ Å in mass-weighted distance, and give 0.77 eV to phonons, so the emission peaks at 4.15 eV. Of that relaxation, 0.24 eV is the correction for the cell's size, mostly for the ions' polarisation beyond it. The motion and its forces are only those within the cell. By the forces that set off that motion, the phonons' mean energy is 90 meV, and so the Huang–Rhys factor is 8.6. That makes the band 0.62 eV wide at half its height in the cold, and 0.64 eV at 300 K. The two states' parabolas cross 5.6 eV up, which is the classical barrier to capture without light. Any error in DD-RSH-CAM's gap passes into these energies. Stiff modes rule the phonons' mean energy, so the Huang–Rhys factor is a lower bound. This hybrid's light wasn't checked against measurement.", "The levels on the other site are only for information, and are from r²SCAN's energies in the first supercell, counted from HSE06's valence-band top. On N2 it costs 0.92 eV more in mid-gap, and has (+3/+2) at 1.40 eV; (+2/+1) at 1.46 eV; (+1/0) at 1.86 eV; (0/−1) at 2.54 eV.", "The study in r²SCAN has these doubts, which the hybrid hasn't tested. A separate search, for the crystal's doping limits, found this defect lower in the first supercell, with a formation energy at the valence-band top of 8.71 eV at a charge of −1, 14.37 eV at −2, 20.28 eV at −3 and 26.34 eV at −4, though perhaps on another site. So a stable charge or a level may be missing or wrong here.", "The charge +2 is stable by only 0.02 eV, which is within this method's error, so it may not be stable at all. In the study in r²SCAN, the last hole at a charge of +3 is bound hardly more deeply, if at all, than one that traps itself in the perfect crystal, which gains 0.16 eV with its self-interaction avoided. So it may belong or pass to the host, and that charge may not be stable."]}, "run_times": {"this_property": ["Our DFT code, r²SCAN DFPT permittivity and Born charges with their ground state (14 atoms, 72 k-points, 72-point k-mesh for the density and further k-points of its own for the field's response): 6 s on 16 vCPUs (Intel Xeon).", "Our DFT code, RPA@r²SCAN dielectric matrix at one q-point with its ground state (14 atoms, 3 k-points, 1,307 empty bands, 150 eV screening cutoff): 10 s on 16 vCPUs (AMD EPYC).", "Our DFT code, DD-RSH-CAM single point (14 atoms, 63 k-points): 14 s on 16 vCPUs (AMD EPYC).", "Our DFT code, DD-RSH-CAM's screened stand-in single point with band energies (14 atoms, 63 k-points, bands at 6 k-points): 41 s on 16 vCPUs (AMD EPYC).", "Our DFT code, r²SCAN single point (14 atoms, 72 k-points): 5 s on 4 vCPUs (AMD EPYC).", "Our DFT code, HSE06 single point with band energies (14 atoms, 63 k-points, bands at 6 k-points): 34 s on 16 vCPUs (AMD EPYC).", "Our DFT code, r²SCAN single point with band energies (14 atoms, 160 k-points, bands at 4 k-points): 6 s on 4 vCPUs (AMD EPYC).", "Our DFT code, r²SCAN DFPT Γ-point phonons, permittivity and Born charges with their ground state (14 atoms, 72 k-points, 72-point k-mesh for the density and further k-points of its own for the field's response): 18 s on 16 vCPUs (AMD EPYC).", "pydefect, finite-size charge corrections, 59 runs: 2 to 3 s each on 4 vCPUs, summing to 2.1 min.", "Its runs, timed or not, include those on the perfect crystal, and the semilocal search for the defect's structures."]}}